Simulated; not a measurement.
{"formula": "LaNi5", "space_group": "P6/mmm", "property": "the elastic constants, and the bulk, shear and Young's moduli", "method": {"name": "small strains, starting from the crystal as relaxed in LAK", "program": "VASP 6.6.1", "run_in": "LAK", "as_run": ["VASP strained the relaxed crystal, in LAK."], "in_general": "The cell is strained slightly along each independent direction, its atoms are relaxed, and the elastic constants are read from the stresses, in the ground state's own method and magnetic order. The moduli are Hill's means for a dense polycrystal at 0 K. They say how a perfect crystal gives at first, and nothing of when it yields or breaks. Our DFT code, VASP or ABINIT gives the forces and stresses, and our own scripts fit the constants to them. Outside our DFT code they also relax the atoms, and they correct VASP's stress for its cutoff."}, "notes": ["VASP strained the relaxed crystal, in LAK."], "caution": "Some of these results are doubtful; see the notes after them.", "structure": {"cell": {"a": 5.081, "c": 4.017}, "sites": [["La", "1a", 0, 0, 0], ["Ni", "2c", "1/3", "2/3", 0], ["Ni", "3g", 0.5, 0, 0.5]], "relaxed_in": "LAK", "starting_structure": "a measured one from the Crystallography Open Database"}, "values": {"bulk_modulus_in_GPa": null, "shear_modulus_in_GPa": null, "Young's_modulus_in_GPa": null}, "notes_on_the_results": {"notes": ["Stiffness: no reliable result. A strained cell lies 0.5 meV per atom lower than it would if its stress were linear in the strain, so the stresses give no reliable elastic constants. That can happen where a strain lets an open shell's orbitals or spins settle into another state, or where the crystal is near an instability.", "A linear fit to the stresses all the same gives, in GPa, C₁₁ = 173, C₁₂ = 94.9, C₁₃ = 82.1, C₃₃ = 251, C₄₄ = 59.2 (atoms relaxed under strains of about 2%, x along a and y in the plane of a and b). Hill's mean of those gives a bulk modulus of 123 GPa and a shear modulus of 52.3 GPa. These numbers may be far off, and don't count as results."]}, "run_times": {"this_calculation": ["The learned potential PET-OMat, finite-difference Hessian to precondition DFT's relaxation, 5 runs (6 atoms): 1 to 8 s each on 4 vCPUs (Intel Xeon), summing to 18 s.", "VASP, LAK relaxation in a fixed cell for the elastic constants, 3 runs (6 atoms, 2,873 k-points, spin-polarised, 1 step): 22 to 28 min each on 16 vCPUs (AMD EPYC), summing to 74 min.", "VASP, LAK relaxation in a fixed cell for the elastic constants, 2 runs (6 atoms, 2,873 k-points, spin-polarised, 7 steps): 3.2 to 3.5 h each on 32 vCPUs (AMD EPYC).", "Together these used 237 vCPU-hours."]}}